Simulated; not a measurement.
{"formula": "ZnInP", "space_group": "R-3m", "property": "band gap", "method": {"name": "HSE06, without phonons or spin–orbit coupling, but for the values that name the coupling", "program": "dft", "known_error": "In our tests HSE06 closed several narrow gaps, of up to 0.3 eV, and an optical one of 0.75 eV. A zero can also be false where the real crystal has a lower symmetry."}, "structure": {"cell": {"a": 3.965, "c": 27.689}, "sites": [["Zn", "6c", 0, 0, 0.1353], ["In", "6c", 0, 0, 0.3744], ["P", "6c", 0, 0, 0.2269]], "relaxed_in": "r²SCAN", "starting_structure": "a calculated one from the Alexandria database"}, "values": {"band_gap_eV": 0.0, "band_gap_with_spin_orbit_eV": 0.0}, "ground_state": {"method": "r²SCAN", "program": "dft", "energy_above_hull_meV_per_atom": 105, "band_gap_eV": 0.0, "magnetic_order": "none"}, "notes_on_the_results": {"notes": ["When HSE06 is made self-consistent with spin–orbit coupling, there is still no gap."]}, "run_times": {"this_property": ["HSE06 single point with band energies (6 atoms, 121 k-points, bands at 3 k-points): 16 s on 16 vCPUs (AMD EPYC).", "r²SCAN+SOC single point with band energies (6 atoms, 338 k-points, with a search for the band edges over many further k-points): 9 s on 16 vCPUs (AMD EPYC).", "HSE06+SOC single point with band energies (6 atoms, 121 k-points, bands at 3 k-points): 1.8 min on 16 vCPUs (AMD EPYC).", "Together these used 35 vCPU-minutes."]}}